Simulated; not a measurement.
{"formula": "Sb2Se3", "space_group": "Pnma", "property": "Seebeck coefficient against doping and temperature", "of": {"carriers": "holes"}, "method": {"name": "Boltzmann equation at a constant relaxation time, on HSE06's bands with spin–orbit coupling, as our own script fitted them to its levels and r²SCAN's", "program": "The DFT code and BoltzTraP2 26.3.1", "known_error": "In our only tests with gaps over 1 eV in r²SCAN, on three oxides and TiCoSb, whose gaps reach 2.2 eV, it fell short of all 14 measured coefficients, typically by a third. Our checks add no k-points between the lines that a note describes, so a value can occasionally be off by several times what they show, above all where many bands cross near an edge, as in a supercell."}, "notes": ["Each mass is that of one parabolic band with as many holes and the same conductivity or Seebeck coefficient.", "The values without an axis are for grains of all orientations side by side.", "While one sign of carrier conducts, the coefficient depends on how the relaxation time changes with energy, and not on its length. The second set of values has scattering in proportion to the density of states, which in doped crystals missed measurements by more, nearly always falling short, and sometimes had the wrong sign.", "The highest power factor is sought among the dopings of 10¹⁷ to 10²¹ per cm³ that give the coefficient the carriers' own sign, and leave the Fermi level within 0.5 eV of the gap.", "Doping only moves the Fermi level in the static crystal's bands, which is crude at 10²¹ per cm³. Phonon drag and polarons are left out, and whether the crystal can be so doped or so heated isn't calculated.", "The remaining notes are on the crystal's structure and ground state.", "Without spin–orbit coupling, a narrow gap in r²SCAN+rVV10 of a compound of Sb, Te, Hg or Tl can be too wide as well as too narrow."], "caution": "Some of these results are doubtful; see the notes after them.", "structure": {"cell": {"a": 12.011, "b": 3.989, "c": 11.603}, "sites": [["Sb", "4c", 0.0302, 0.25, 0.1709], ["Sb", "4c", 0.3552, 0.25, 0.9615], ["Se", "4c", 0.0531, 0.25, 0.6287], ["Se", "4c", 0.2104, 0.25, 0.306], ["Se", "4c", 0.3721, 0.25, 0.5542]], "relaxed_in": "r²SCAN+rVV10", "starting_structure": "a measured one from the Crystallography Open Database"}, "values": {"net_doping_per_cm3": [1e+18, 1e+19, 1e+20, 1e+21], "seebeck_coefficient_microvolt_per_K": {"300 K": [588, 390, 194, 39], "600 K": [655, 457, 260, 94], "900 K": [692, 512, 316, 142]}, "seebeck_coefficient_with_scattering_by_density_of_states_microvolt_per_K": {"300 K": [576, 379, 185, -18], "600 K": [625, 427, 227, 29], "900 K": [618, 462, 264, 73]}, "seebeck_coefficient_by_axis_microvolt_per_K": {"a": {"300 K": [590, 391, 189, 16], "600 K": [641, 442, 244, 89], "900 K": [692, 503, 308, 149]}, "b": {"300 K": [600, 402, 205, 62], "600 K": [677, 479, 282, 120], "900 K": [702, 536, 340, 163]}, "c": {"300 K": [580, 382, 187, 20], "600 K": [642, 443, 246, 68], "900 K": [682, 491, 294, 117]}}, "conductivity_over_relaxation_time_1e18_per_ohm_m_s": {"300 K": [0.03, 0.3, 2.9, 20], "600 K": [0.025, 0.25, 2.4, 18], "900 K": [0.021, 0.2, 2.0, 16]}, "conductivity_over_relaxation_time_by_axis_1e18_per_ohm_m_s": {"a": {"300 K": [0.0083, 0.083, 0.82, 3.6], "600 K": [0.0064, 0.064, 0.61, 3.7], "900 K": [0.0049, 0.049, 0.47, 3.6]}, "b": {"300 K": [0.031, 0.31, 3.1, 27], "600 K": [0.029, 0.29, 2.9, 26], "900 K": [0.027, 0.27, 2.6, 24]}, "c": {"300 K": [0.051, 0.51, 4.8, 28], "600 K": [0.039, 0.39, 3.8, 24], "900 K": [0.03, 0.29, 2.8, 20]}}, "undoped_seebeck_coefficient_microvolt_per_K": {"600 K": -535, "900 K": -380}, "undoped_seebeck_coefficient_with_scattering_by_density_of_states_microvolt_per_K": {"600 K": -878, "900 K": -602}, "undoped_seebeck_coefficient_by_axis_microvolt_per_K": {"a": {"600 K": -40, "900 K": -147}, "b": {"600 K": -830, "900 K": -553}, "c": {"600 K": 104, "900 K": 44}}, "undoped_conductivity_over_relaxation_time_1e18_per_ohm_m_s": {"600 K": 4.2e-05, "900 K": 0.0046}, "undoped_conductivity_over_relaxation_time_by_axis_1e18_per_ohm_m_s": {"a": {"600 K": 6.3e-06, "900 K": 0.00071}, "b": {"600 K": 8.5e-05, "900 K": 0.0095}, "c": {"600 K": 3.5e-05, "900 K": 0.0035}}, "undoped_carriers_of_each_sign_per_cm3": {"600 K": 460000000000000.0, "900 K": 6e+16}, "fermi_level_below_the_valence_band_top_eV": {"300 K": [-0.12, -0.06, 0.01, 0.16], "600 K": [-0.29, -0.17, -0.04, 0.14], "900 K": [-0.48, -0.3, -0.12, 0.1]}, "conductivity_mass_in_electron_masses": {"300 K": [0.93, 0.94, 0.97, 1.4], "600 K": [1.1, 1.1, 1.2, 1.6], "900 K": [1.4, 1.4, 1.4, 1.8]}, "seebeck_mass_in_electron_masses": {"300 K": [2.1, 2.1, 2.0, 1.3], "600 K": [1.8, 1.8, 1.7, 1.7], "900 K": [1.8, 1.8, 1.8, 1.9]}, "highest_power_factor_over_relaxation_time_1e10_W_per_m_K2_s": {"300 K": 11, "600 K": 20, "900 K": 32}, "doping_at_that_power_factor_per_cm3": {"300 K": 1e+20, "600 K": 3e+20, "900 K": 9e+20}, "seebeck_coefficient_at_that_power_factor_microvolt_per_K": {"300 K": 174, "600 K": 172, "900 K": 147}, "gap_of_these_bands_eV": 1.31}, "ground_state": {"method": "r²SCAN+rVV10", "program": "dft", "energy_above_hull_meV_per_atom": 0, "magnetic_order": "none"}, "notes_on_the_results": {"notes": ["The bands are r²SCAN's, corrected by a fit to HSE06's own levels at 34 k-points. Near the edges the fit misses a point that is left out of it by about 5 meV, on average.", "The bands have a gap of 1.31 eV, against a gap of 1.05 eV in r²SCAN with spin–orbit coupling.", "The sums count the calculated bands' states within 1.2 eV of the band edges, with BoltzTraP2's limit on the Fermi function's argument (fd._FD_XMAX) set to 60. For the second set, our script finds the mean squared velocity at each energy in bins of 0.005 meV, on up to eight randomly shifted k-meshes.", "BoltzTraP2 interpolated the bands from 336 k-points that symmetry leaves distinct, and misses further points near the edges by about 2 meV. The crystal's lattice planes lie up to 12.0 Å apart, so each k-point near a band edge was put on a line of 12 across the zone, at right angles to those planes. As a check, the sums were repeated with lines of half as many, and with a Fourier series that is smoother from one line to the next, each time with other random shifts. That changes the given tables of Seebeck coefficients and conductivities by 5% or less, with a coefficient's size taken as at least 86 μV/K and at most 500.", "The undoped crystal's own electrons and holes change the coefficient by 10 μV/K or more up to 10¹⁸ per cm³ at 900 K, and the second set's often at heavier doping and lower temperature too. Those values hang on the gap, and on giving electrons and holes the same relaxation time.", "The undoped values hang on the gap, and the coefficient above all on the assumption that electrons and holes have the same relaxation time. At 600 and 900 K they hold only for a perfect crystal, since a real one's defects can outnumber so few carriers. At 300 K so few carriers cross the gap that they aren't given."]}, "run_times": {"this_property": ["r²SCAN single point (20 atoms, 20 k-points): 16 s on 4 vCPUs (AMD EPYC).", "r²SCAN single point (20 atoms, 84 k-points): 13 s on 16 vCPUs (AMD EPYC).", "r²SCAN single point with band energies, 3 runs (20 atoms, 20 k-points): from 10 s (bands at 41 k-points) to 18 s (bands at 59 k-points) on 16 vCPUs (AMD EPYC), summing to 44 s.", "r²SCAN+SOC single point with band energies, 12 runs (20 atoms, 20 k-points): from 20 s (bands at 4 k-points) to 2.0 min (bands at 39 k-points) on 16 vCPUs, summing to 13 min.", "Gaussian-process model of a hybrid's correction to the bands, 3 runs: 1 to 2 s each on 4 vCPUs (AMD EPYC), summing to 5 s.", "HSE06+SOC single point with band energies, 5 runs (20 atoms, 6 k-points, bands at 6 k-points, light settings): 2.1 to 3.4 min each on 32 vCPUs (AMD EPYC), summing to 15 min.", "BoltzTraP2, band interpolation and Boltzmann transport, 3 runs (20 atoms, 19 bands): from 8 s (336 irreducible k-points) to 11 s (273 irreducible k-points) on 4 vCPUs (AMD EPYC), summing to 27 s.", "Together these used 12 vCPU-hours."]}}